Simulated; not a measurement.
{"formula": "Ge3N4", "space_group": "P6_3/m", "property": "point defect", "of": {"defect": "Al on Ge's site"}, "method": {"name": "DD-RSH-CAM supercell at one k-point, with the atoms held where r²SCAN left them after a search in PBEsol, and corrected for its size", "program": "VASP 6.6.1, with our DFT code for the band gap and the permittivities, and pydefect 0.10.1 for the correction", "known_error": "Four deep acceptors' levels were 0.4 to 1.2 eV deeper than measured."}, "notes": ["Charges from +1 to −1 were calculated, in a supercell of 84 atoms whose images lie 10.1 Å apart. There, at one mean-value k-point, away from Γ, VASP relaxed seven defect structures with PBEsol, and then, with r²SCAN, the best at each charge that the defect held. A relaxation stops, often at its first step in the second functional, once it is predicted to gain under 4 meV more in the first or 8 meV in the second, and that gain is counted. One that runs out of steps may have up to 50 meV left. The size correction (after Kumagai and Oba) uses a static permittivity of 9.2 to 9.4 by axis.", "Only the nearest neighbours are listed, so longer bonds may be left out.", "The remaining notes are on the crystal's structure and ground state.", "The gap in r²SCAN is typically 20 to 30% too narrow, by our tests."], "values": {"host_band_gap_eV": 4.43, "stable_charges": [0, -1], "further_charges_may_be_stable": true, "transition_levels": [{"charges": "0/-1", "above_valence_band_eV": 1.4, "below_conduction_band_eV": 3.03}]}, "structure": {"cell": {"a": 8.044, "c": 3.08}, "sites": [["Ge", "6h", 0.1714, 0.4063, 0.25], ["N", "2c", "1/3", "2/3", 0.25], ["N", "6h", 0.3306, 0.3028, 0.25]], "relaxed_in": "r²SCAN", "starting_structure": "a calculated one from the Materials Project"}, "ground_state": {"method": "r²SCAN", "program": "our DFT code", "energy_above_hull_meV_per_atom": 0, "magnetic_order": "none"}, "notes_on_the_results": {"notes": ["VASP then ran DD-RSH-CAM on three of the defect's structures and on the perfect cell, with the atoms held. Those are the states that were stable in r²SCAN or might become so, and the hybrid hasn't tested any other charge. The valence-band top is the perfect cell's highest level, moved by r²SCAN's step from its k-point to the true top, and the gap of 4.4 eV is DD-RSH-CAM's by our DFT code. DD-RSH-CAM's share of exact exchange falls from 100% at short range to 21% at long range, which is the inverse of the crystal's electronic permittivity, and is half way between at 0.3 Å.", "As the Fermi level rises through the gap, the defect's charge goes from 0 to −1. (0/−1) lies 1.40 eV above the valence-band top and 3.03 eV below the conduction-band bottom. No positive state was found to be stable in the gap (but no starting structure put a second hole into the first one's distortion).", "Counting from the valence-band top, the study from r²SCAN's energies, in HSE06's gap of 3.7 eV, has (0/−1) at 0.95 eV. That puts (0/−1) 2.75 eV below HSE06's conduction-band bottom. That study's energy at a charge of 0 isn't plain r²SCAN's, whose self-interaction tends to spread a carrier. The trapped hole's energy is taken from its orbital, as calculated in the same structure without that carrier.", "At a charge of −1, it has 4 N at 1.83 Å, where Ge had 4 N at 1.84 Å. At a charge of 0, with one unpaired electron and 65% of the atoms' spin on one N, it has 4 N at 1.82 to 1.90 Å, where Ge had 4 N at 1.84 Å.", "With self-interaction taken out, the study in r²SCAN traps a hole 0.95 eV from the valence-band top, at a charge of 0. Methods can differ by half an eV or more on such a carrier, even on one structure."]}, "run_times": {"this_property": ["Our DFT code, r²SCAN DFPT permittivity and Born charges with their ground state (14 atoms, 144 k-points, further k-points of its own for the field's response): 13 s on 16 vCPUs (AMD EPYC).", "Our DFT code, RPA@r²SCAN dielectric matrix at one q-point with its ground state (14 atoms, 3 k-points, 720 empty bands, 150 eV screening cutoff): 8 s on 16 vCPUs (AMD EPYC).", "Our DFT code, DD-RSH-CAM single point (14 atoms, 72 k-points): 27 s on 16 vCPUs (AMD EPYC).", "Our DFT code, r²SCAN single point (14 atoms, 72 k-points): 7 s on 4 vCPUs (AMD EPYC).", "Our DFT code, HSE06 single point (14 atoms, 72 k-points): 19 s on 16 vCPUs (AMD EPYC).", "Our DFT code, r²SCAN single point with band energies (14 atoms, 160 k-points, bands at 4 k-points): 11 s on 4 vCPUs (AMD EPYC).", "Our DFT code, r²SCAN DFPT Γ-point phonons, permittivity and Born charges with their ground state (14 atoms, 144 k-points, further k-points of its own for the field's response): 40 s on 16 vCPUs (AMD EPYC).", "pydefect, finite-size charge corrections, 12 runs: 2 to 3 s each on 4 vCPUs (AMD EPYC), summing to 27 s.", "Its runs, timed or not, include those on the perfect crystal, and the semilocal search for the defect's structures."]}}